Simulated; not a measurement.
{"formula": "Cu2CdGeTeSe3", "space_group": "Cm", "property": "phonon spectrum", "method": {"name": "harmonic phonons by finite displacements in r²SCAN+rVV10", "program": "The DFT code for the forces and phonopy 4.13 for the dynamical matrices, with our own scripts for the force constants, their interpolation and the sums", "known_error": "In our tests of r²SCAN on insulators without moments, the highest optical frequency at Γ, without any longitudinal shift, was typically 1.3% from the measured one (91 crystals) and the entropy at 298 K 1.2% (62), with nine in ten within about 6 and 4%, but one soft polar mode was 30% too low. Those tests had phonopy's usual interpolation, and not this one, which hasn't been tested against measurement. It's least sure for the softest sound waves, which it can make too stiff or too soft, and so for the displacements, above all in layers, chains or molecules."}, "notes": ["The force constants are from frozen waves at 6 distinct wavevectors, on a superlattice that is at least 11 Å across.", "The band gap in r²SCAN+rVV10 is too small for Born charges, so the LO–TO splitting is left out near Γ, and the top of each band of modes may be too low. So may the highest frequency, and any gap between the bands may be too wide or not be real.", "The sums over the modes are given whether or not the crystal survives to each temperature, and leave out anharmonicity and thermal expansion.", "An instability between the calculated wavevectors could be missed, as could a weak one to a uniform strain.", "The Debye temperature is that of a Debye spectrum with the same mean frequency, and can lie far from the usual one, which rests on the sound waves.", "Wavevectors q are in the reciprocal axes of the conventional cell. After ≡ comes the shortest equivalent one.", "The values leave out spin–orbit coupling.", "The remaining notes are on the crystal's structure and ground state.", "The ground state's two gaps alone don't show whether spin–orbit coupling has inverted the bands.", "r²SCAN+rVV10 puts Cu's and Ag's filled d levels too high, so such a compound's gap is typically 0.6 to 1.1 eV too narrow, and can close."], "caution": "Some of these results are doubtful; see the notes after them.", "values": {"has_imaginary_modes": false, "highest_frequency_cm-1": 268, "optical_frequencies_at_gamma_cm-1": [43, 44, 64, 69, 84, 86, 140, 144, 144, 160, 164, 176, 178, 180, 183, 189, 192, 201, 238, 240, 259], "frequencies_at_zone_boundary_cm-1": {"q = (1, 0, 0) ≡ (0, 1, 0)": [38, 41, 42, 45, 47, 52, 69, 75, 121, 132, 132, 140, 157, 165, 176, 179, 185, 190, 192, 193, 195, 242, 246, 265], "q = (1, 0, 1/2)": [38, 39, 44, 46, 46, 54, 73, 77, 120, 131, 133, 143, 157, 169, 175, 175, 183, 188, 189, 194, 197, 241, 246, 264], "q = (0, 0, 1/2)": [41, 42, 46, 47, 52, 56, 70, 75, 102, 107, 148, 150, 160, 172, 175, 176, 184, 186, 188, 192, 196, 245, 246, 268], "q = (1/2, 1/2, 1/2)": [41, 44, 56, 58, 59, 71, 78, 80, 109, 112, 132, 141, 152, 163, 171, 176, 187, 189, 190, 196, 201, 242, 248, 260], "q = (1/2, 1/2, 0)": [42, 45, 56, 58, 59, 72, 78, 80, 106, 111, 135, 139, 155, 164, 170, 175, 186, 188, 193, 195, 201, 243, 252, 255]}, "dispersion_cm-1": {"(ζ, 0, 0)": {"ζ = 0": [0, 0, 0, 43, 44, 64, 69, 84, 86, 140, 144, 144, 160, 164, 176, 178, 180, 183, 189, 192, 201, 238, 240, 259], "ζ = 1/4*": [22, 24, 44, 46, 52, 62, 69, 83, 83, 138, 141, 142, 161, 167, 174, 175, 180, 186, 191, 193, 200, 241, 242, 259], "ζ = 1/2*": [34, 38, 45, 53, 58, 68, 76, 79, 95, 133, 133, 138, 160, 169, 173, 174, 183, 187, 190, 196, 199, 244, 245, 259], "ζ = 3/4*": [38, 42, 44, 52, 53, 59, 69, 73, 123, 125, 133, 138, 159, 167, 176, 177, 182, 189, 192, 195, 196, 243, 246, 263], "ζ = 1": [38, 41, 42, 45, 47, 52, 69, 75, 121, 132, 132, 140, 157, 165, 176, 179, 185, 190, 192, 193, 195, 242, 246, 265]}, "(0, ζ, 0)": {"ζ = 0": [0, 0, 0, 43, 44, 64, 69, 84, 86, 140, 144, 144, 160, 164, 176, 178, 180, 183, 189, 192, 201, 238, 240, 259], "ζ = 1/4*": [18, 22, 41, 43, 48, 63, 70, 81, 85, 138, 141, 144, 158, 166, 173, 177, 181, 188, 190, 192, 201, 239, 243, 258], "ζ = 1/2*": [32, 41, 43, 49, 59, 71, 73, 76, 85, 134, 136, 145, 155, 165, 173, 178, 183, 189, 191, 192, 201, 241, 245, 258], "ζ = 3/4*": [41, 43, 45, 49, 50, 58, 65, 78, 106, 132, 137, 141, 156, 164, 175, 180, 186, 187, 192, 193, 198, 243, 245, 263], "ζ = 1": [38, 41, 42, 45, 47, 52, 69, 75, 121, 132, 132, 140, 157, 165, 176, 179, 185, 190, 192, 193, 195, 242, 246, 265]}, "(0, 0, ζ)": {"ζ = 0": [0, 0, 0, 43, 44, 64, 69, 84, 86, 140, 144, 144, 160, 164, 176, 178, 180, 183, 189, 192, 201, 238, 240, 259], "ζ = 1/8*": [16, 16, 28, 44, 44, 62, 67, 82, 84, 140, 144, 145, 160, 165, 174, 178, 181, 183, 190, 193, 200, 239, 241, 260], "ζ = 1/4*": [29, 30, 44, 44, 51, 58, 67, 79, 81, 134, 146, 148, 160, 168, 173, 177, 182, 183, 190, 193, 199, 242, 243, 263], "ζ = 3/8*": [38, 40, 45, 45, 54, 56, 72, 77, 85, 122, 147, 150, 160, 171, 174, 176, 184, 184, 190, 192, 197, 244, 245, 267], "ζ = 1/2": [41, 42, 46, 47, 52, 56, 70, 75, 102, 107, 148, 150, 160, 172, 175, 176, 184, 186, 188, 192, 196, 245, 246, 268]}}, "density_of_states": {"bin_width_cm-1": 20, "percent_of_modes": [0, 4, 17, 12, 3, 3, 9, 8, 13, 19, 1, 0, 10, 2]}, "mean_frequency_cm-1": 139, "mean_frequency_by_element_cm-1": {"Cu": 121, "Cd": 96, "Ge": 187, "Te": 120, "Se": 155}, "debye_temperature_of_the_mean_frequency_K": 266, "widest_gap_cm-1": 37, "branch_groups": [{"branches": 21, "range_cm-1": [0, 201], "kinetic_energy_percent": {"Se": 38, "Cu": 29, "Cd": 14, "Te": 14}}, {"branches": 3, "range_cm-1": [238, 268], "kinetic_energy_percent": {"Ge": 60, "Se": 35}}], "zero_point_energy_meV_per_atom": 25.8, "vibrational_free_energy_meV_per_atom": {"50 K": 25, "100 K": 19, "200 K": -6, "298 K": -41, "600 K": -195, "1000 K": -457}, "vibrational_entropy_J_per_K_mol_atoms": {"50 K": 6.5, "100 K": 16.0, "200 K": 30.2, "298 K": 39.5, "600 K": 56.5, "1000 K": 69.2}, "isochoric_heat_capacity_J_per_K_mol_atoms": {"50 K": 9.8, "100 K": 17.7, "200 K": 22.6, "298 K": 23.8, "600 K": 24.7, "1000 K": 24.8}, "isochoric_specific_heat_at_298_K_J_per_g_K": 0.282, "mean_on_site_force_constant_N_per_m": {"Cu": 67, "Cd": 82, "Ge": 178, "Te": 135, "Se": 131}, "rms_displacement_along_one_axis_at_298_K_Å": {"Cu": 0.138, "Cd": 0.134, "Ge": 0.098, "Te": 0.108, "Se": 0.108}, "rms_displacement_along_one_axis_at_0_K_Å": {"Cu": 0.054, "Cd": 0.047, "Ge": 0.042, "Te": 0.04, "Se": 0.044}, "rms_displacement_by_axis_at_298_K_Å": {"Cu": {"a": 0.136, "b": 0.135, "c": 0.14}, "Cd": {"a": 0.129, "b": 0.132, "c": 0.137}, "Ge": {"a": 0.099, "b": 0.101, "c": 0.097}, "Te": {"a": 0.105, "b": 0.113, "c": 0.114}, "Se": {"a": 0.108, "b": 0.108, "c": 0.105}}}, "structure": {"cell": {"a": 8.29, "b": 8.259, "c": 6.937, "beta": 125.91}, "sites": [["Cu", "4b", 0, 0.2365, 0], ["Cd", "2a", 0.4921, 0, 0.4749], ["Ge", "2a", 0.978, 0, 0.4824], ["Te", "2a", 0.3632, 0, 0.7678], ["Se", "2a", 0.8868, 0, 0.7536], ["Se", "4b", 0.3545, 0.2704, 0.2157]], "relaxed_in": "r²SCAN+rVV10", "starting_structure": "a calculated one from the Open Quantum Materials Database"}, "ground_state": {"method": "r²SCAN+rVV10", "program": "dft", "energy_above_hull_meV_per_atom": 17, "magnetic_order": "none"}, "notes_on_the_results": {"notes": ["For the interpolation, each force constant is shared among its pair's periodic images, with weights that fall as the seventh power of their distance, and the shares are then adjusted to meet Born and Huang's conditions of rotational invariance and zero stress. That leaves the modes at the superlattice's own wavevectors as they were calculated.", "With so small a gap the electrons are smeared by 0.15 eV, as a metal's are, which can put some of them across it.", "The zone's boundary is listed only where a wave doubles the cell. The softest mode there has 37% of its kinetic energy on Cu, 28% on Te and 25% on Se, and moves the atoms mostly along b. Cu moves furthest.", "The dispersion's lines are in the reciprocal axes of the conventional cell, and run from Γ up to the wave that doubles the primitive cell. A point with * is interpolated, which is least sure for the lowest branches, and can make a real mode imaginary, or an imaginary one real. Without the LO–TO splitting, its longitudinal modes may be too low at ζ = 0, and any interpolated point is less sure."]}, "run_times": {"this_property": ["r²SCAN+rVV10 single point, 121 runs: from 19 s (8 atoms, 480 k-points) to 1.9 min (16 atoms, 240 k-points) on 16 vCPUs (AMD EPYC), summing to 2.0 h.", "phonopy, phonon spectrum and thermal properties from given force constants (8 atoms): 3 s on 4 vCPUs (AMD EPYC).", "phonopy, phonon spectrum and thermal properties from given force constants (8 atoms): 1 s on 1 vCPU (Intel Xeon).", "phonopy, phonon density of states from given force constants (8 atoms): 1 s on 1 vCPU (Intel Xeon).", "phonopy, phonon dispersion from given force constants (8 atoms): 1 s on 1 vCPU (Intel Xeon).", "Together these used 32 vCPU-hours."]}}